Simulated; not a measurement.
{"material": "Ni₃Si on GaAs(110)", "family": "metallic compounds on III–V and II–VI semiconductors", "design": {"semiconductor": "GaAs", "face": "(110)", "contact": "Ni3Si"}, "name": "Ni₃Si on GaAs(110)", "semiconductor": "GaAs", "semiconductor_face": "(110)", "contact": "Ni3Si", "contact_structure": "Cu₃Au type", "contact_space_group": "Pm-3m", "spin": "none, so any magnetic order is left out", "terminating_element": null, "segregated_element": null, "method": "Periodic cells of alternating semiconductor and contact, each with two interfaces and its own orientation of the contact, which takes the strain. The learned potential PET-MAD chose each cell's endings and arrangement. Our DFT code then relaxed all but the semiconductor's middle in r²SCAN (PAW, 480 eV). A barrier joins r²SCAN's Fermi level to the bulk's HSE06 band edges through the electrostatic potential in that middle, with spin–orbit coupling in the valence edge. It and the interface energy are means of the cell's two interfaces. The interface energy is against the bulk semiconductor and the strained contact, whose strain energy is the learned potential's, at the chemical potentials given, and against the pure element for any added atoms. A relaxation has settled once its forces are under 0.12 eV/Å and the next step promises under 0.03 eV, or once they are under 0.35 eV/Å and two steps have gained under 0.03 eV.", "check_against_measurements": {"summary": "This method failed its comparison with measurements on such contacts. Against 47 published barriers of cleanly laid contacts on III–V crystals, nearly all pure metals and two on an antimony-covered face, it was 0.30 eV off (root mean square), and 0.19 eV too low on average. The difference between two contacts on one crystal was 0.22 eV off, which is worse than the 0.17 eV of predicting none, though the difference between two semiconductors under one metal did beat that. These compounds, the ordered alloys and interface energies are unchecked. So these values are this method's, and aren't known to be a real contact's.", "properties": {}}, "notes": ["arsenic's chemical potential is against its layers as r²SCAN relaxed them, which lie much further apart than in grey arsenic", "every interface is clean and at 0 K; the search lets the outer 3 to 4 Å of each crystal mix, which for a reactive metal can take up most or all of the contact, as that may be only 11 Å thick", "the search is short and can miss the lowest arrangement, and the barriers have no image lowering or band bending", "the k-mesh is shifted to leave out the zone's centre, so states at a band's very edge aren't sampled; a negative barrier means that the Fermi level lies in the band, and its size is rough", "VASP supplied the band edges' small steps from the k-mesh to the true extrema, and the spin–orbit shift"], "electron_barrier_eV": 0.55, "hole_barrier_eV": 0.67, "hse06_band_gap_eV": 1.23, "interface_energy_J_per_m2": 1.1, "values_are": "means over the cells", "cells_without_a_result": 0, "barrier_standard_error_eV": 0.1, "barrier_standard_error_is": "from the 0.14 eV by which such a contact's cells usually scatter", "chemical_potentials_against_the_elements_eV": {"Ga": -0.45, "As": -0.45, "Ni": -0.29, "Si": -0.87}, "cells": [{"contact_face": "(110)", "contact_strains_percent": [0.2, 0.2], "area_angstrom2": 68.2, "formula": "As40Ga41Ni69Si20", "electron_barrier_eV": 0.62, "hole_barrier_eV": 0.6, "interface_energy_J_per_m2": 1.28, "rough_electron_barriers_at_the_semiconductors_upper_and_lower_faces_from_the_field_in_its_middle_eV": [0.55, 0.69], "k_mesh": [4, 4, 1], "largest_force_eV_per_angstrom": 0.09, "relaxation_settled": true, "thickest_mixed_layer_angstrom": 0.2, "contact_atoms": 89, "contact_atoms_over_3.6_angstrom_from_the_semiconductors": 56, "structure_from_the_learned_potential": {"lattice_angstrom": [[4.01, 5.671, 0.0], [-8.019, 5.671, 0.0], [-0.863, -2.98, 40.012]], "species": ["Ni", "Ni", "Ni", "Ni", "Ni", "Ni", "Ni", "Ni", "Ni", "Ni", "Ni", "Si", "Si", "Si", "Si", "Ni", "Ni", "Ni", "Ni", "Ni", "Ni", "Ni", "Ni", "Ni", "Ga", "As", "Ga", "As", "Ga", "Ga", "As", "As", "As", "As", "Ga", "As", "Ga", "Ga", "Ga", "Ga", "Ga", "As", "As", "As", "Ga", "As", "Ga", "As", "Ga", "As", "Ga", "As", "Ga", "As", "Ga", "As", "Ga", "As", "Ga", "As", "Ga", "As", "Ga", "As", "Ga", "As", "Ga", "As", "Ga", "As", "Ga", "As", "Ga", "As", "Ga", "As", "Ga", "As", "Ga", "As", "Ga", "As", "Ga", "As", "Ga", "As", "As", "As", "Ga", "As", "Ga", "Ga", "Ga", "As", "Ga", "Ga", "As", "As", "As", "Ga", "As", "Ga", "Ni", "As", "Ga", "Ga", "Ni", "Ni", "Ni", "Ni", "Ni", "Ni", "Ni", "Ni", "Si", "Ni", "Si", "Si", "Ni", "Ni", "Si", "Ni", "Ni", "Ni", "Ni", "Ni", "Ni", "Ni", "Ni", "Ni", "Si", "Si", "Si", "Si", "Ni", "Ni", "Ni", "Ni", "Ni", "Ni", "Ni", "Ni", "Ni", "Ni", "Ni", "Ni", "Si", "Si", "Si", "Si", "Ni", "Ni", "Ni", "Ni", "Ni", "Ni", "Ni", "Ni", "Ni", "Ni", "Ni", "Ni", "Si", "Si", "Si", "Si", "Ni", "Ni", "Ni", "Ni"], "cartesian_positions_angstrom": [[-2.042, 2.709, -16.51], [-2.04, 6.971, -16.483], [-4.019, 4.154, -16.489], [-0.002, 5.577, -16.46], [-0.007, 1.335, -16.389], [-4.049, 8.378, -16.376], [1.957, 4.133, -16.35], [-5.998, 5.577, -16.341], [-1.986, 4.837, -15.33], [-0.057, 7.696, -15.316], [-4.024, 10.523, -15.252], [-2.023, 9.08, -15.214], [1.978, 6.277, -15.216], [-0.008, 3.422, -15.198], [-4.061, 6.348, -15.184], [-6.042, 7.7, -15.08], [-2.046, 2.713, -14.115], [-4.016, 4.275, -14.101], [-2.08, 6.923, -14.028], [-0.001, 5.539, -13.985], [-0.089, 1.22, -13.89], [-3.98, 8.497, -13.821], [-6.093, 5.47, -13.786], [2.071, 4.273, -13.793], [0.017, 7.729, -12.917], [-2.05, 4.833, -12.899], [-6.01, 7.684, -12.634], [-4.045, 10.584, -12.57], [-0.981, 2.451, -12.064], [-2.541, 8.083, -12.001], [0.582, 4.44, -12.0], [-4.966, 4.392, -11.993], [-6.005, 7.15, -10.119], [2.106, 7.226, -9.974], [-3.98, 11.355, -10.066], [-2.086, 6.914, -9.94], [0.129, 5.771, -10.0], [-4.141, 5.574, -9.959], [-6.014, 8.508, -8.052], [-2.05, 8.446, -8.023], [-1.957, 2.913, -7.965], [-4.004, 9.913, -8.068], [0.048, 4.305, -8.023], [-4.056, 4.178, -7.985], [-4.01, 5.671, -6.015], [-2.005, 7.088, -6.015], [0.0, 0.0, -6.015], [-6.015, 7.088, -6.015], [0.0, 5.671, -6.015], [-2.005, 1.418, -6.015], [-2.005, 8.506, -4.01], [-4.01, 4.253, -4.01], [2.005, 2.835, -4.01], [-4.01, 9.924, -4.01], [-2.005, 2.835, -4.01], [0.0, 4.253, -4.01], [-4.01, 5.671, -2.005], [-2.005, 7.088, -2.005], [0.0, 0.0, -2.005], [-6.015, 7.088, -2.005], [0.0, 5.671, -2.005], [-2.005, 1.418, -2.005], [-2.005, 8.506, 0.0], [-4.01, 4.253, 0.0], [2.005, 2.835, 0.0], [-4.01, 9.924, 0.0], [-2.005, 2.835, 0.0], [0.0, 4.253, 0.0], [-4.01, 5.671, 2.005], [-2.005, 7.088, 2.005], [0.0, 0.0, 2.005], [-6.015, 7.088, 2.005], [0.0, 5.671, 2.005], [-2.005, 1.418, 2.005], [-2.005, 8.506, 4.01], [-4.01, 4.253, 4.01], [2.005, 2.835, 4.01], [-4.01, 9.924, 4.01], [-2.005, 2.835, 4.01], [0.0, 4.253, 4.01], [-4.01, 5.671, 6.015], [-2.005, 7.088, 6.015], [0.0, 0.0, 6.015], [-6.015, 7.088, 6.015], [0.0, 5.671, 6.015], [-2.005, 1.418, 6.015], [-3.992, 4.233, 7.985], [-0.021, 4.149, 8.001], [-2.022, 8.608, 7.902], [-3.998, 10.016, 8.109], [-5.963, 8.538, 8.007], [-2.019, 2.729, 8.116], [-4.032, 5.788, 9.855], [-1.997, 7.08, 9.75], [-0.116, 5.546, 9.963], [-3.87, 11.405, 10.198], [-5.984, 7.325, 10.123], [1.911, 6.943, 10.271], [-4.064, 4.347, 11.818], [-1.606, 8.052, 11.88], [-0.774, 4.805, 12.349], [1.236, 3.166, 12.369], [3.081, 6.172, 12.478], [-3.071, 10.427, 12.575], [1.108, 7.643, 12.575], [-4.653, 7.322, 12.642], [-2.68, 4.236, 13.634], [-0.784, 2.693, 13.714], [-4.965, 5.252, 13.754], [-0.927, 6.74, 13.733], [1.09, 5.342, 13.75], [-4.961, 9.611, 13.77], [-6.886, 6.861, 13.804], [-2.86, 8.332, 13.812], [3.108, 6.156, 14.91], [1.113, 7.587, 14.965], [-2.911, 6.171, 15.01], [-0.863, 8.914, 15.038], [-4.879, 7.513, 15.072], [-2.95, 10.41, 15.1], [1.126, 3.284, 15.112], [-0.834, 4.703, 15.124], [-2.902, 4.02, 16.173], [-4.905, 5.402, 16.234], [-0.905, 2.538, 16.216], [1.173, 5.471, 16.222], [-0.876, 6.852, 16.224], [-4.913, 9.655, 16.256], [-2.892, 8.263, 16.266], [-6.89, 6.848, 16.275], [-4.897, 7.543, 17.487], [-0.88, 4.712, 17.458], [-2.888, 10.382, 17.494], [1.124, 7.559, 17.44], [1.099, 3.31, 17.475], [-2.892, 6.129, 17.447], [3.152, 6.113, 17.467], [-0.882, 8.966, 17.467], [-4.9, 9.667, 18.705], [-0.886, 6.835, 18.666], [-6.899, 6.848, 18.719], [-2.883, 4.005, 18.65], [-2.887, 8.249, 18.711], [1.124, 5.434, 18.666], [-4.891, 5.422, 18.698], [-0.892, 2.578, 18.671], [-2.892, 6.133, 19.909], [1.126, 3.292, 19.919], [-0.887, 8.969, 19.911], [3.132, 6.128, 19.906], [-4.894, 7.547, 19.936], [-0.882, 4.708, 19.885], [-2.886, 10.38, 19.931], [1.114, 7.554, 19.892], [-2.902, 8.261, 21.174], [1.127, 5.412, 21.095], [-4.899, 5.427, 21.16], [-0.878, 2.584, 21.115], [-0.9, 6.839, 21.103], [-4.886, 9.676, 21.157], [-2.896, 4.017, 21.101], [-6.894, 6.824, 21.174], [-0.888, 4.714, 22.306], [-4.889, 7.551, 22.388], [1.122, 7.548, 22.303], [-2.889, 10.38, 22.407], [-2.907, 6.141, 22.376], [1.145, 3.272, 22.36], [-0.895, 8.97, 22.348], [3.123, 6.132, 22.362]]}, "structure_relaxed_in_r2scan": {"lattice_angstrom": [[4.01, 5.671, 0.0], [-8.019, 5.671, 0.0], [-0.861, -2.977, 40.001]], "species": ["Ni", "Ni", "Ni", "Ni", "Ni", "Ni", "Ni", "Ni", "Ni", "Ni", "Ni", "Si", "Si", "Si", "Si", "Ni", "Ni", "Ni", "Ni", "Ni", "Ni", "Ni", "Ni", "Ni", "Ga", "As", "Ga", "As", "Ga", "Ga", "As", "As", "As", "As", "Ga", "As", "Ga", "Ga", "Ga", "Ga", "Ga", "As", "As", "As", "Ga", "As", "Ga", "As", "Ga", "As", "Ga", "As", "Ga", "As", "Ga", "As", "Ga", "As", "Ga", "As", "Ga", "As", "Ga", "As", "Ga", "As", "Ga", "As", "Ga", "As", "Ga", "As", "Ga", "As", "Ga", "As", "Ga", "As", "Ga", "As", "Ga", "As", "Ga", "As", "Ga", "As", "As", "As", "Ga", "As", "Ga", "Ga", "Ga", "As", "Ga", "Ga", "As", "As", "As", "Ga", "As", "Ga", "Ni", "As", "Ga", "Ga", "Ni", "Ni", "Ni", "Ni", "Ni", "Ni", "Ni", "Ni", "Si", "Ni", "Si", "Si", "Ni", "Ni", "Si", "Ni", "Ni", "Ni", "Ni", "Ni", "Ni", "Ni", "Ni", "Ni", "Si", "Si", "Si", "Si", "Ni", "Ni", "Ni", "Ni", "Ni", "Ni", "Ni", "Ni", "Ni", "Ni", "Ni", "Ni", "Si", "Si", "Si", "Si", "Ni", "Ni", "Ni", "Ni", "Ni", "Ni", "Ni", "Ni", "Ni", "Ni", "Ni", "Ni", "Si", "Si", "Si", "Si", "Ni", "Ni", "Ni", "Ni"], "cartesian_positions_angstrom": [[-2.039, 2.708, -16.494], [-2.037, 6.976, -16.48], [-4.023, 4.143, -16.486], [-0.002, 5.576, -16.46], [-0.008, 1.337, -16.377], [-4.033, 8.386, -16.363], [1.958, 4.128, -16.343], [-6.006, 5.568, -16.339], [-2.0, 4.849, -15.327], [-0.058, 7.694, -15.317], [-4.036, 10.531, -15.245], [-2.034, 9.097, -15.216], [1.984, 6.273, -15.196], [-0.01, 3.421, -15.217], [-4.06, 6.345, -15.186], [-6.03, 7.69, -15.093], [-2.049, 2.74, -14.107], [-4.037, 4.246, -14.109], [-2.065, 6.955, -14.05], [-0.008, 5.549, -13.996], [-0.062, 1.264, -13.888], [-3.978, 8.515, -13.811], [-6.093, 5.487, -13.788], [2.031, 4.222, -13.8], [0.034, 7.703, -12.927], [-2.078, 4.883, -12.906], [-5.936, 7.646, -12.625], [-4.094, 10.63, -12.594], [-0.994, 2.455, -12.056], [-2.538, 8.086, -12.001], [0.558, 4.45, -12.009], [-5.011, 4.42, -12.006], [-6.014, 7.141, -10.099], [2.13, 7.205, -9.964], [-3.967, 11.311, -10.07], [-2.082, 6.913, -9.932], [0.135, 5.778, -10.004], [-4.14, 5.568, -9.965], [-6.014, 8.504, -8.044], [-2.042, 8.445, -8.02], [-1.948, 2.907, -7.972], [-4.0, 9.905, -8.044], [0.054, 4.313, -8.02], [-4.046, 4.18, -7.982], [-4.01, 5.671, -6.015], [-2.005, 7.088, -6.015], [0.0, 0.0, -6.015], [-6.015, 7.088, -6.015], [0.0, 5.671, -6.015], [-2.005, 1.418, -6.015], [-2.005, 8.506, -4.01], [-4.01, 4.253, -4.01], [2.005, 2.835, -4.01], [-4.01, 9.924, -4.01], [-2.005, 2.835, -4.01], [0.0, 4.253, -4.01], [-4.01, 5.671, -2.005], [-2.005, 7.088, -2.005], [0.0, 0.0, -2.005], [-6.015, 7.088, -2.005], [0.0, 5.671, -2.005], [-2.005, 1.418, -2.005], [-2.005, 8.506, 0.0], [-4.01, 4.253, 0.0], [2.005, 2.835, 0.0], [-4.01, 9.924, 0.0], [-2.005, 2.835, 0.0], [0.0, 4.253, 0.0], [-4.01, 5.671, 2.005], [-2.005, 7.088, 2.005], [0.0, 0.0, 2.005], [-6.015, 7.088, 2.005], [0.0, 5.671, 2.005], [-2.005, 1.418, 2.005], [-2.005, 8.506, 4.01], [-4.01, 4.253, 4.01], [2.005, 2.835, 4.01], [-4.01, 9.924, 4.01], [-2.005, 2.835, 4.01], [0.0, 4.253, 4.01], [-4.01, 5.671, 6.015], [-2.005, 7.088, 6.015], [0.0, 0.0, 6.015], [-6.015, 7.088, 6.015], [0.0, 5.671, 6.015], [-2.005, 1.418, 6.015], [-3.989, 4.234, 7.974], [-0.02, 4.156, 7.983], [-2.023, 8.606, 7.906], [-4.001, 10.019, 8.097], [-5.968, 8.537, 7.996], [-2.014, 2.729, 8.119], [-4.04, 5.779, 9.848], [-1.999, 7.067, 9.738], [-0.12, 5.522, 9.976], [-3.856, 11.41, 10.198], [-5.982, 7.326, 10.1], [1.899, 6.93, 10.26], [-4.096, 4.369, 11.83], [-1.63, 8.045, 11.875], [-0.781, 4.818, 12.377], [1.226, 3.159, 12.391], [3.086, 6.145, 12.428], [-3.075, 10.44, 12.633], [1.128, 7.634, 12.586], [-4.653, 7.355, 12.665], [-2.696, 4.207, 13.64], [-0.784, 2.681, 13.715], [-4.951, 5.291, 13.767], [-0.914, 6.751, 13.736], [1.1, 5.359, 13.759], [-4.984, 9.601, 13.808], [-6.871, 6.881, 13.836], [-2.861, 8.331, 13.814], [3.116, 6.153, 14.908], [1.112, 7.588, 14.971], [-2.893, 6.163, 15.024], [-0.865, 8.925, 15.054], [-4.854, 7.503, 15.09], [-2.944, 10.409, 15.114], [1.126, 3.284, 15.142], [-0.837, 4.7, 15.114], [-2.889, 4.016, 16.181], [-4.897, 5.394, 16.243], [-0.894, 2.529, 16.206], [1.176, 5.467, 16.219], [-0.871, 6.849, 16.22], [-4.912, 9.654, 16.275], [-2.874, 8.27, 16.268], [-6.882, 6.849, 16.295], [-4.896, 7.545, 17.499], [-0.877, 4.71, 17.452], [-2.886, 10.383, 17.503], [1.129, 7.556, 17.44], [1.102, 3.31, 17.49], [-2.891, 6.133, 17.446], [3.157, 6.111, 17.471], [-0.873, 8.965, 17.474], [-4.897, 9.665, 18.718], [-0.882, 6.831, 18.661], [-6.895, 6.85, 18.734], [-2.879, 4.011, 18.651], [-2.884, 8.249, 18.712], [1.129, 5.436, 18.661], [-4.886, 5.425, 18.702], [-0.893, 2.579, 18.662], [-2.891, 6.133, 19.91], [1.13, 3.29, 19.926], [-0.885, 8.969, 19.913], [3.134, 6.126, 19.905], [-4.889, 7.546, 19.945], [-0.877, 4.707, 19.881], [-2.88, 10.379, 19.937], [1.119, 7.554, 19.887], [-2.894, 8.26, 21.177], [1.13, 5.413, 21.093], [-4.894, 5.424, 21.166], [-0.87, 2.583, 21.106], [-0.893, 6.842, 21.098], [-4.879, 9.678, 21.167], [-2.891, 4.013, 21.099], [-6.89, 6.823, 21.185], [-0.882, 4.71, 22.287], [-4.89, 7.554, 22.393], [1.124, 7.55, 22.299], [-2.884, 10.38, 22.419], [-2.897, 6.139, 22.373], [1.145, 3.276, 22.365], [-0.889, 8.966, 22.358], [3.121, 6.138, 22.36]]}}, {"contact_face": "(100)", "contact_strains_percent": [0.2, -5.5], "area_angstrom2": 68.2, "formula": "As42Ga42Ni81Si24", "electron_barrier_eV": 0.49, "hole_barrier_eV": 0.74, "interface_energy_J_per_m2": 0.91, "rough_electron_barriers_at_the_semiconductors_upper_and_lower_faces_from_the_field_in_its_middle_eV": [0.4, 0.57], "k_mesh": [4, 4, 1], "largest_force_eV_per_angstrom": 0.041, "relaxation_settled": true, "thickest_mixed_layer_angstrom": 0.0, "contact_atoms": 105, "contact_atoms_over_3.6_angstrom_from_the_semiconductors": 68, "structure_from_the_learned_potential": {"lattice_angstrom": [[4.01, 5.671, 0.0], [-8.019, 5.671, 0.0], [3.87, 0.114, 43.943]], "species": ["Ni", "Ni", "Si", "Si", "Ni", "Si", "Ni", "Ni", "Ni", "Si", "Si", "Si", "Ni", "Ni", "Ni", "Ni", "Ni", "Ni", "Ni", "Ni", "Ni", "Ni", "Ga", "As", "As", "As", "Ga", "Ga", "As", "Ga", "Ga", "Ga", "As", "As", "As", "As", "Ga", "As", "Ga", "Ga", "Ga", "Ga", "Ga", "As", "As", "As", "Ga", "As", "Ga", "As", "Ga", "As", "Ga", "As", "Ga", "As", "Ga", "As", "Ga", "As", "Ga", "As", "Ga", "As", "Ga", "As", "Ga", "As", "Ga", "As", "Ga", "As", "Ga", "As", "Ga", "As", "Ga", "As", "Ga", "As", "Ga", "As", "Ga", "As", "Ga", "As", "Ga", "As", "As", "As", "As", "Ga", "Ga", "Ga", "Ga", "Ga", "As", "As", "Ga", "As", "Ga", "Ga", "Ga", "As", "As", "As", "Ni", "Ni", "Ni", "Ni", "Ni", "Ni", "Ni", "Ni", "Ni", "Ni", "Ni", "Ni", "Ni", "Ni", "Ni", "Si", "Si", "Si", "Si", "Ni", "Ni", "Si", "Si", "Ni", "Ni", "Ni", "Ni", "Ni", "Ni", "Ni", "Ni", "Ni", "Ni", "Ni", "Ni", "Si", "Si", "Si", "Si", "Si", "Si", "Ni", "Ni", "Ni", "Ni", "Ni", "Ni", "Ni", "Ni", "Ni", "Ni", "Ni", "Ni", "Ni", "Ni", "Ni", "Ni", "Ni", "Ni", "Si", "Si", "Si", "Si", "Si", "Si", "Ni", "Ni", "Ni", "Ni", "Ni", "Ni", "Ni", "Ni", "Ni", "Ni", "Ni", "Ni", "Ni", "Ni", "Ni", "Ni", "Ni", "Ni"], "cartesian_positions_angstrom": [[-0.97, 9.124, -17.677], [-3.058, 6.316, -17.672], [-2.734, 4.011, -17.576], [-0.724, 6.805, -17.561], [-5.591, 8.068, -17.522], [-3.306, 8.645, -17.545], [1.563, 7.353, -17.524], [-3.617, 10.98, -17.513], [-0.45, 4.493, -17.5], [-5.305, 5.751, -17.521], [1.992, 4.89, -17.452], [-0.022, 2.054, -17.466], [-4.68, 9.584, -15.818], [0.911, 3.394, -15.819], [0.668, 5.858, -15.794], [-6.544, 6.598, -15.764], [3.055, 6.4, -15.774], [-1.586, 3.199, -15.761], [-2.176, 9.783, -15.732], [-1.822, 5.781, -15.677], [-0.071, 8.203, -15.651], [-4.008, 7.159, -15.629], [-3.916, 4.818, -14.86], [-2.06, 7.789, -14.491], [-5.659, 8.068, -14.312], [1.62, 7.342, -14.233], [-0.447, 4.594, -14.192], [-3.632, 10.933, -14.152], [-3.99, 4.339, -12.215], [-1.94, 8.55, -12.067], [-2.154, 2.753, -11.95], [-5.94, 8.617, -11.931], [-3.921, 10.022, -11.919], [-0.073, 4.104, -11.893], [-2.009, 7.093, -10.08], [-5.945, 7.104, -10.019], [-3.98, 5.634, -10.115], [1.959, 7.022, -9.978], [-0.055, 5.648, -9.977], [-3.967, 11.426, -9.954], [-1.992, 8.497, -8.038], [-2.035, 2.827, -8.008], [-5.99, 8.522, -8.007], [-4.01, 4.265, -8.053], [-3.986, 9.934, -8.011], [-0.015, 4.219, -7.999], [-4.01, 5.671, -6.015], [-2.005, 7.088, -6.015], [0.0, 0.0, -6.015], [-6.015, 7.088, -6.015], [0.0, 5.671, -6.015], [-2.005, 1.418, -6.015], [-2.005, 8.506, -4.01], [-4.01, 4.253, -4.01], [2.005, 2.835, -4.01], [-4.01, 9.924, -4.01], [-2.005, 2.835, -4.01], [0.0, 4.253, -4.01], [-4.01, 5.671, -2.005], [-2.005, 7.088, -2.005], [0.0, 0.0, -2.005], [-6.015, 7.088, -2.005], [0.0, 5.671, -2.005], [-2.005, 1.418, -2.005], [-2.005, 8.506, 0.0], [-4.01, 4.253, 0.0], [2.005, 2.835, 0.0], [-4.01, 9.924, 0.0], [-2.005, 2.835, 0.0], [0.0, 4.253, 0.0], [-4.01, 5.671, 2.005], [-2.005, 7.088, 2.005], [0.0, 0.0, 2.005], [-6.015, 7.088, 2.005], [0.0, 5.671, 2.005], [-2.005, 1.418, 2.005], [-2.005, 8.506, 4.01], [-4.01, 4.253, 4.01], [2.005, 2.835, 4.01], [-4.01, 9.924, 4.01], [-2.005, 2.835, 4.01], [0.0, 4.253, 4.01], [-4.01, 5.671, 6.015], [-2.005, 7.088, 6.015], [0.0, 0.0, 6.015], [-6.015, 7.088, 6.015], [0.0, 5.671, 6.015], [-2.005, 1.418, 6.015], [-4.036, 9.824, 7.961], [-3.97, 4.294, 8.061], [-0.003, 4.284, 8.075], [-1.958, 8.555, 7.964], [-1.983, 2.872, 7.99], [-6.075, 8.482, 8.011], [-4.092, 11.159, 9.952], [-3.959, 5.799, 10.021], [2.031, 7.043, 9.94], [-6.109, 6.959, 9.955], [-0.044, 5.734, 10.081], [-1.971, 7.246, 10.001], [-1.306, 1.866, 12.206], [-1.742, 8.2, 12.264], [-6.456, 7.525, 12.266], [-4.466, 10.23, 12.301], [-3.779, 5.323, 12.446], [-0.124, 5.087, 12.506], [0.141, 3.121, 13.709], [1.798, 5.404, 13.727], [-2.028, 4.656, 13.773], [-7.837, 6.236, 13.791], [-0.482, 6.912, 13.86], [-2.967, 9.488, 13.863], [-4.514, 3.756, 13.891], [-5.325, 6.213, 13.916], [-5.349, 8.737, 13.905], [-2.965, 6.979, 13.926], [-2.23, 2.209, 14.223], [-6.611, 7.422, 15.606], [-4.538, 10.31, 15.633], [-1.776, 8.28, 15.654], [-3.761, 5.384, 15.656], [1.201, 4.065, 15.673], [-6.163, 5.003, 15.68], [-4.175, 7.846, 15.664], [-1.495, 5.949, 15.726], [-1.102, 3.651, 15.786], [0.836, 6.344, 15.797], [-0.859, 1.267, 15.781], [-3.491, 3.084, 15.849], [-5.165, 6.44, 17.368], [-2.5, 4.531, 17.539], [0.187, 2.635, 17.53], [-3.18, 9.253, 17.4], [-0.496, 7.37, 17.525], [2.204, 5.476, 17.538], [-7.485, 5.946, 17.465], [-4.86, 4.075, 17.484], [-2.154, 2.167, 17.551], [-5.508, 8.795, 17.425], [-2.832, 6.892, 17.447], [-0.147, 5.002, 17.552], [-6.173, 5.006, 19.262], [-3.509, 3.128, 19.289], [-0.798, 1.212, 19.287], [-4.163, 7.846, 19.241], [-1.503, 5.956, 19.286], [1.201, 4.05, 19.284], [-6.46, 7.349, 19.249], [-3.868, 5.511, 19.25], [-1.152, 3.584, 19.302], [-4.471, 10.176, 19.255], [-1.859, 8.325, 19.254], [0.848, 6.423, 19.302], [-5.165, 6.42, 21.052], [-2.518, 4.549, 21.045], [0.203, 2.626, 21.054], [-3.162, 9.258, 21.047], [-0.512, 7.382, 21.056], [2.209, 5.46, 21.053], [-7.491, 5.94, 21.055], [-4.846, 4.068, 21.052], [-2.159, 2.169, 21.047], [-5.484, 8.773, 21.056], [-2.844, 6.905, 21.057], [-0.154, 5.004, 21.05], [-6.163, 5.006, 22.871], [-3.515, 3.124, 22.822], [-0.8, 1.212, 22.819], [-4.161, 7.834, 22.871], [-1.508, 5.965, 22.816], [1.204, 4.047, 22.817], [-6.459, 7.335, 22.847], [-3.866, 5.492, 22.857], [-1.168, 3.589, 22.79], [-4.451, 10.172, 22.859], [-1.874, 8.349, 22.854], [0.856, 6.42, 22.789], [-5.169, 6.425, 24.724], [-2.5, 4.526, 24.575], [0.189, 2.635, 24.53], [-3.16, 9.25, 24.754], [-0.493, 7.37, 24.532], [2.188, 5.478, 24.561], [-7.499, 5.945, 24.66], [-4.841, 4.056, 24.67], [-2.158, 2.168, 24.554], [-5.495, 8.788, 24.646], [-2.826, 6.884, 24.646], [-0.159, 5.006, 24.533]]}, "structure_relaxed_in_r2scan": {"lattice_angstrom": [[4.01, 5.671, 0.0], [-8.019, 5.671, 0.0], [3.863, 0.114, 43.933]], "species": ["Ni", "Ni", "Si", "Si", "Ni", "Si", "Ni", "Ni", "Ni", "Si", "Si", "Si", "Ni", "Ni", "Ni", "Ni", "Ni", "Ni", "Ni", "Ni", "Ni", "Ni", "Ga", "As", "As", "As", "Ga", "Ga", "As", "Ga", "Ga", "Ga", "As", "As", "As", "As", "Ga", "As", "Ga", "Ga", "Ga", "Ga", "Ga", "As", "As", "As", "Ga", "As", "Ga", "As", "Ga", "As", "Ga", "As", "Ga", "As", "Ga", "As", "Ga", "As", "Ga", "As", "Ga", "As", "Ga", "As", "Ga", "As", "Ga", "As", "Ga", "As", "Ga", "As", "Ga", "As", "Ga", "As", "Ga", "As", "Ga", "As", "Ga", "As", "Ga", "As", "Ga", "As", "As", "As", "As", "Ga", "Ga", "Ga", "Ga", "Ga", "As", "As", "Ga", "As", "Ga", "Ga", "Ga", "As", "As", "As", "Ni", "Ni", "Ni", "Ni", "Ni", "Ni", "Ni", "Ni", "Ni", "Ni", "Ni", "Ni", "Ni", "Ni", "Ni", "Si", "Si", "Si", "Si", "Ni", "Ni", "Si", "Si", "Ni", "Ni", "Ni", "Ni", "Ni", "Ni", "Ni", "Ni", "Ni", "Ni", "Ni", "Ni", "Si", "Si", "Si", "Si", "Si", "Si", "Ni", "Ni", "Ni", "Ni", "Ni", "Ni", "Ni", "Ni", "Ni", "Ni", "Ni", "Ni", "Ni", "Ni", "Ni", "Ni", "Ni", "Ni", "Si", "Si", "Si", "Si", "Si", "Si", "Ni", "Ni", "Ni", "Ni", "Ni", "Ni", "Ni", "Ni", "Ni", "Ni", "Ni", "Ni", "Ni", "Ni", "Ni", "Ni", "Ni", "Ni"], "cartesian_positions_angstrom": [[-0.952, 9.135, -17.679], [-3.073, 6.317, -17.677], [-2.737, 4.029, -17.552], [-0.756, 6.825, -17.544], [-5.565, 8.06, -17.512], [-3.268, 8.628, -17.524], [1.548, 7.365, -17.516], [-3.612, 10.97, -17.489], [-0.437, 4.507, -17.479], [-5.298, 5.744, -17.511], [1.998, 4.892, -17.428], [-0.018, 2.052, -17.439], [-4.65, 9.561, -15.795], [0.936, 3.408, -15.813], [0.648, 5.886, -15.774], [-6.546, 6.605, -15.744], [3.043, 6.383, -15.768], [-1.561, 3.188, -15.752], [-2.151, 9.801, -15.718], [-1.846, 5.747, -15.684], [-0.04, 8.238, -15.648], [-4.023, 7.136, -15.622], [-3.938, 4.838, -14.806], [-2.05, 7.777, -14.524], [-5.66, 8.065, -14.308], [1.633, 7.348, -14.24], [-0.43, 4.596, -14.198], [-3.638, 10.932, -14.157], [-3.999, 4.334, -12.183], [-1.948, 8.53, -12.097], [-2.159, 2.745, -11.943], [-5.942, 8.636, -11.935], [-3.917, 10.027, -11.918], [-0.086, 4.104, -11.885], [-2.014, 7.097, -10.079], [-5.948, 7.116, -10.019], [-3.989, 5.635, -10.104], [1.956, 7.014, -9.972], [-0.067, 5.645, -9.981], [-3.964, 11.427, -9.957], [-1.995, 8.497, -8.046], [-2.036, 2.826, -8.015], [-5.991, 8.524, -8.014], [-4.012, 4.269, -8.046], [-3.985, 9.942, -8.009], [-0.017, 4.224, -7.998], [-4.01, 5.671, -6.015], [-2.005, 7.088, -6.015], [0.0, 0.0, -6.015], [-6.015, 7.088, -6.015], [0.0, 5.671, -6.015], [-2.005, 1.418, -6.015], [-2.005, 8.506, -4.01], [-4.01, 4.253, -4.01], [2.005, 2.835, -4.01], [-4.01, 9.924, -4.01], [-2.005, 2.835, -4.01], [0.0, 4.253, -4.01], [-4.01, 5.671, -2.005], [-2.005, 7.088, -2.005], [0.0, 0.0, -2.005], [-6.015, 7.088, -2.005], [0.0, 5.671, -2.005], [-2.005, 1.418, -2.005], [-2.005, 8.506, 0.0], [-4.01, 4.253, 0.0], [2.005, 2.835, 0.0], [-4.01, 9.924, 0.0], [-2.005, 2.835, 0.0], [0.0, 4.253, 0.0], [-4.01, 5.671, 2.005], [-2.005, 7.088, 2.005], [0.0, 0.0, 2.005], [-6.015, 7.088, 2.005], [0.0, 5.671, 2.005], [-2.005, 1.418, 2.005], [-2.005, 8.506, 4.01], [-4.01, 4.253, 4.01], [2.005, 2.835, 4.01], [-4.01, 9.924, 4.01], [-2.005, 2.835, 4.01], [0.0, 4.253, 4.01], [-4.01, 5.671, 6.015], [-2.005, 7.088, 6.015], [0.0, 0.0, 6.015], [-6.015, 7.088, 6.015], [0.0, 5.671, 6.015], [-2.005, 1.418, 6.015], [-4.038, 9.817, 7.945], [-3.965, 4.302, 8.059], [-0.006, 4.294, 8.071], [-1.951, 8.557, 7.971], [-1.981, 2.866, 8.001], [-6.087, 8.481, 8.018], [-4.099, 11.16, 9.934], [-3.955, 5.812, 10.024], [2.024, 7.046, 9.948], [-6.115, 6.959, 9.942], [-0.044, 5.72, 10.105], [-1.964, 7.256, 10.002], [-1.312, 1.838, 12.227], [-1.746, 8.205, 12.275], [-6.45, 7.518, 12.265], [-4.448, 10.231, 12.305], [-3.788, 5.306, 12.442], [-0.12, 5.058, 12.516], [0.131, 3.096, 13.701], [1.822, 5.427, 13.709], [-2.032, 4.673, 13.778], [-7.814, 6.216, 13.791], [-0.513, 6.883, 13.85], [-2.974, 9.485, 13.865], [-4.494, 3.744, 13.879], [-5.33, 6.203, 13.904], [-5.36, 8.755, 13.882], [-2.976, 6.97, 13.896], [-2.254, 2.228, 14.213], [-6.606, 7.436, 15.584], [-4.556, 10.313, 15.613], [-1.782, 8.26, 15.631], [-3.76, 5.392, 15.641], [1.171, 4.082, 15.656], [-6.167, 4.997, 15.668], [-4.179, 7.847, 15.643], [-1.479, 5.928, 15.732], [-1.126, 3.618, 15.782], [0.858, 6.366, 15.783], [-0.86, 1.267, 15.767], [-3.505, 3.092, 15.852], [-5.155, 6.461, 17.344], [-2.505, 4.521, 17.533], [0.178, 2.625, 17.517], [-3.196, 9.233, 17.375], [-0.489, 7.373, 17.507], [2.207, 5.487, 17.529], [-7.47, 5.937, 17.44], [-4.882, 4.085, 17.464], [-2.156, 2.167, 17.556], [-5.527, 8.805, 17.405], [-2.821, 6.882, 17.437], [-0.148, 4.999, 17.514], [-6.182, 5.006, 19.26], [-3.513, 3.126, 19.284], [-0.803, 1.211, 19.281], [-4.166, 7.844, 19.235], [-1.512, 5.957, 19.278], [1.199, 4.048, 19.276], [-6.46, 7.347, 19.234], [-3.88, 5.511, 19.232], [-1.142, 3.595, 19.296], [-4.47, 10.172, 19.234], [-1.858, 8.33, 19.237], [0.83, 6.414, 19.294], [-5.169, 6.415, 21.051], [-2.524, 4.557, 21.031], [0.207, 2.625, 21.051], [-3.163, 9.263, 21.038], [-0.523, 7.383, 21.055], [2.212, 5.455, 21.038], [-7.495, 5.942, 21.053], [-4.847, 4.066, 21.051], [-2.163, 2.17, 21.024], [-5.482, 8.77, 21.052], [-2.853, 6.91, 21.05], [-0.155, 5.004, 21.049], [-6.167, 5.007, 22.881], [-3.521, 3.122, 22.82], [-0.807, 1.214, 22.819], [-4.168, 7.834, 22.877], [-1.512, 5.966, 22.816], [1.199, 4.048, 22.817], [-6.455, 7.331, 22.855], [-3.867, 5.495, 22.863], [-1.183, 3.589, 22.771], [-4.452, 10.171, 22.864], [-1.891, 8.357, 22.858], [0.867, 6.423, 22.769], [-5.179, 6.419, 24.748], [-2.495, 4.528, 24.58], [0.185, 2.645, 24.514], [-3.153, 9.257, 24.78], [-0.495, 7.366, 24.509], [2.176, 5.479, 24.567], [-7.514, 5.951, 24.664], [-4.833, 4.053, 24.672], [-2.161, 2.17, 24.55], [-5.488, 8.791, 24.66], [-2.838, 6.886, 24.658], [-0.161, 5.007, 24.513]]}}], "notes_on_the_results": {"notes": ["the chemical potentials given are in the middle of the range that the two crystals allow; the search could add or remove atoms at those, as if from a reservoir, and the interface energy includes what that gained; had the two crystals been their only source, with pure elements left over, the same cells would give about 1.4 J/m², or less if those elements reacted in turn", "the calculated gap is 0.2 to 0.4 eV narrower than the measured one"]}, "run_times": ["structure search with the learned potential PET-MAD, 3 runs (118 to 189 atoms): 594 to 1,067 s each on 16 vCPUs (AMD EPYC).", "r²SCAN relaxation in our DFT code, 2 runs (170 to 189 atoms): 209 to 308 s each on 16 vCPUs (AMD EPYC).", "r²SCAN single point in our DFT code (170 atoms): 579 s on 60 vCPUs (AMD EPYC).", "r²SCAN single point in our DFT code (189 atoms): 417 s on 60 vCPUs (AMD EPYC)."]}